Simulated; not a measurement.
{"formula": "La3PuO7", "space_group": "Cmcm", "property": "magnetic ground state among collinear orders", "method": {"name": "r²SCAN", "program": "dft", "known_error": "On compounds of Ce, Yb and the actinides in our tests, it told rightly whether a magnet has a net moment or is an antiferromagnet in 29 of 41, and gave moments to 30 of 43 that have no magnetic order."}, "notes": ["The moments are spins alone, and a site's is that within a sphere whose radius is about 0.4 of its atom's shortest bond.", "A label such as O2 counts that element's sites, in the structure's order.", "The values with spin–orbit coupling rest on a further run, with no atom moved and the spins started along c. All the others leave it out. A small change in an actinide's spin doesn't show that the coupling matters little.", "A partly filled 5f shell has several states in r²SCAN, and a calculation can end in one that is up to 0.1 eV per atom above the lowest, with another gap and another ranking of the magnetic orders.", "The moments on plutonium are the spins alone, without the orbital moment, which opposes the spin and is usually as large or larger. The real moments on plutonium, and their order, may be quite different, or they may vanish.", "The fillings of the 5f orbitals in these states weren't compared, so some of the difference between them may not be a coupling of the spins.", "r²SCAN puts the filled 5f levels of plutonium too high and the empty ones too low, so the real gap may be much wider than r²SCAN's, as it was by 1.5 to 2 eV in our tests of three dioxides."], "caution": "Some of these results are doubtful; see the notes after them.", "values": {"magnetic_order": "antiferromagnetic", "kind_of_order_is_decided_in_this_method": true, "net_moment_μB_per_formula_unit": 0.0, "site_moments_μB": {"Pu": [2.75, -2.75], "O2": [0.03, -0.03], "O4": [0.04, -0.04]}, "with_spin_orbit": {"sizes_of_spin_moments_μB": {"Pu": 2.57}}, "without_it_on_the_same_k_points": {"sizes_of_spin_moments_μB": {"Pu": 2.75}}, "list_of_orders": [{"order": "the ground state's order (spins opposed in none of the Pu–Pu pairs at 4.02 Å and half at 6.85 Å)", "energy_meV_per_magnetic_atom": -68}, {"order": "spins opposed in half of the Pu–Pu pairs at 4.02 Å and half at 6.85 Å", "energy_meV_per_magnetic_atom": -62}, {"order": "spins opposed in all of the Pu–Pu pairs at 4.02 Å and half at 6.85 Å", "energy_meV_per_magnetic_atom": -55}, {"order": "parallel spins", "energy_meV_per_magnetic_atom": 0}]}, "structure": {"cell": {"a": 7.849, "b": 11.233, "c": 8.036}, "sites": [["La", "4a", 0, 0, 0], ["La", "8g", 0.2343, 0.2651, 0.25], ["Pu", "4b", 0, 0.5, 0], ["O", "4c", 0, 0.1344, 0.25], ["O", "4c", 0, 0.4229, 0.25], ["O", "4c", 0, 0.8714, 0.25], ["O", "16h", 0.2014, 0.3773, 0.5277]], "relaxed_in": "r²SCAN", "starting_structure": "a calculated one from the Alexandria database"}, "ground_state": {"method": "r²SCAN", "program": "dft", "energy_above_hull_meV_per_atom": 0}, "notes_on_the_results": {"notes": ["By their coarse meshes of k-points, the list's energies can be several meV off.", "Spins are parallel out to 4.02 Å, and opposed in half of the Pu–Pu pairs at 6.85 Å and in all at 7.85 Å. The spins form alternating (110) layers, 6.4 Å apart.", "This is the lowest state found from ten collinear starts. The list's distances and energies, per Pu, are from rougher runs with fewer k-points, on the structure relaxed from parallel spins. With the full k-points, and relaxed only where that promised a gain, this state lies 69 meV per Pu below parallel spins. Relaxing this order promised next to no gain, so its structure is the one to which the parallel start relaxed. The list leaves out further states, from +1.1 up."]}}